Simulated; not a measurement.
{"material": "A free film of β (C2/m) Ga2O3 with (001) faces, 2 layers of cations thick, at its crystal's own lattice, bare", "series": ["A free film of β (C2/m) Ga2O3 with (001) faces, at its crystal's own lattice, bare. What changes is the thickness."], "method": "Plane-wave PAW DFT in VASP 6.6.1, with static nuclei and a 600 eV cutoff, on a neutral periodic film of Ga4O6 with 14 Å of vacuum and a dipole correction. It was cut from the crystal's r²SCAN+rVV10 structure (indexed on a cell of 12.246, 3.042 and 5.813 Å at 90.0°, 103.8° and 90.0°), with a face of 3.042 × 6.309 Å at 76.0°. Energies are on a 3×3 k-mesh that is shifted off Γ. Levels are on a 6×4 one with Γ, which can miss a band's edge, and so are HSE06's energies, as differences from r²SCAN+rVV10's. One-shot HSE06 is HSE06's energy and levels on r²SCAN+rVV10's orbitals, without self-consistency. There is no vibrational energy, substrate or electrode. The learned potential PET-MAD, with an electrostatic term of ours, relaxed 257 arrangements of a face on 1 cut between the layers of cations, with the inside held, and then 16 whole films. It also relaxed 12 starts made from the forms that like films take at another thickness or strain, in a smaller cell or in a like compound. With steps from PET-MAD, r²SCAN+rVV10 relaxed 3 structures, and this is the lowest. The others ended +0.00 and +0.00 eV from it. One that only DFT keeps may have little or no barrier against leaving its phase. No larger cell was searched, and no other phase unless this film or a like one fell into it. Every atom was free, with no symmetry. The other functionals' values are single points on that structure and on its crystal's. By our own marks, a film keeps its phase if at most a twentieth of its middle layers' bonds break, as few are new, and as vectors they lie within 0.35 Å of the crystal's on average. A bond that moves by over 1.2 Å counts as broken.", "known_errors": ["r²SCAN+rVV10's bare surface energies, as means over Wulff shapes, against 17 measured on oxides, nearly all by calorimetry on powders: 28% off on average (our mark is 25%), and 7 are too large in size; the changes between them are 79% off (mark 50%), and 37 of 49 go the right way. This missed our marks. The measurements disagree too: monoclinic ZrO2 has 3.45 J/m² by its heat of solution (Radha et al., 2009), and 1.93 by that of adsorbing water (Drazin and Castro, 2015).", "r²SCAN+rVV10's shifts of the outer atoms, against 18 from diffraction on TiO2, Al2O3, MgO and ZnO: 64% off on average (our mark is 40%), and 12 are too large in size; 16 of 18 have the right sign. This missed our marks.", "The crystals' ionisation energies in HSE06, one-shot or self-consistent, against 9 from photoemission on oxides and GaN: 7% off on average (our mark is 10%), and 3 are too large in size; the changes between them are 71% off (mark 50%), and 24 of 27 go the right way. This missed our marks.", "A search with twice the effort, from another seed, found a lower form, by over 0.02 J/m², in 0 of 40 bare films that keep their phase. The largest gain was 0.00 J/m², or 0% of their mean surface energy.", "The records give the forms so found, but a film with no such start may have missed as much.", "In PBEsol, Quantum ESPRESSO's energies for each area differ from VASP's by 1.1% on average, in 82 of our bare films.", "On average over the 11 of our bare Ga2O3 films that had both, one-shot HSE06 differs from self-consistent HSE06 by 0.3% in the energy for each area, +0.09 eV (+1.2%) in the ionisation energy and +0.02 eV (+0.5%) in the gap."], "doubts": ["Some of these results are doubtful; see the notes after them."], "thickness_at_the_crystal's_density_nm": 0.56, "r²SCAN+rVV10_phase": "Of the 14 bonds that its middle has as cut, it has broken 4, and it has made 0 new. As vectors they lie 0.69 Å from the crystal's. The coordination there is 3.9. So it has left its phase, as it was cut.", "energies": {"about": "The film's energy over that of its crystal, for the area of its two faces, so it's their mean.", "excess_energy_J_per_m2": {"r²SCAN+rVV10": 1.17, "r²SCAN": 0.943, "PBEsol": 0.848, "LDA": 1.087, "one-shot HSE06": 0.752, "HSE06": 0.749, "spread_as_percent_of_the_main_value": 36}, "the_compound's_usual_phase": "β (C2/m)", "the_film's_energy_over_that_phase's_crystal_meV_per_cation": {"r²SCAN+rVV10": 680.1, "r²SCAN": 547.9, "PBEsol": 492.8, "LDA": 631.8, "one-shot HSE06": 436.9, "HSE06": 435.5}}, "r²SCAN+rVV10_stress": {"about": "The film's stress beyond its crystal's, as the mean of its two faces. It's positive where a face would shrink, and x is along the cell's first axis.", "excess_stress_N_per_m": {"xx": -1.17, "yy": 5.06, "xy": 0.01}}, "levels_eV": {"the_top's_vacuum_over_the_bottom's": {"r²SCAN+rVV10": 0.0, "r²SCAN": 0.0, "PBEsol": 0.0, "LDA": 0.0, "HSE06": 0.0}, "about_the_edges": "Against the vacuum beside each face. The film's own edges are its last filled and first empty levels, wherever in the film they lie.", "the_film's_own_edges": {"r²SCAN+rVV10": {"top": {"ionisation_energy": 7.09, "electron_affinity": 5.13}, "bottom": {"ionisation_energy": 7.1, "electron_affinity": 5.13}, "gap": 1.97}, "one-shot HSE06": {"top": {"ionisation_energy": 7.96, "electron_affinity": 4.82}, "bottom": {"ionisation_energy": 7.96, "electron_affinity": 4.83}, "gap": 3.13}, "HSE06": {"top": {"ionisation_energy": 7.89, "electron_affinity": 4.76}, "bottom": {"ionisation_energy": 7.89, "electron_affinity": 4.76}, "gap": 3.13}}}, "r²SCAN+rVV10_structure": {"about": "Coordinations are Hoppe's effective ones, with their weighted bond lengths. An anion's charge is Bader's, with its hydrogens'. A face's anions are those down to 1.2 Å under its outer layer of cations.", "space_group_within_0.05_A": "C2/m", "its_cut_leaves_two_like_faces": true, "the_crystal": {"coordination": 4.9, "bond_A": 1.931, "bader_charge_e": 1.95, "anions": ["4 O on 3 cations at 1.89 Å, -1.30 e", "2 O on 4 cations at 2.01 Å, -1.31 e"]}, "layers_of_cations_from_the_top": {"coordination": [3.9, 3.9], "bond_A": [1.864, 1.864], "bader_charge_e": [1.91, 1.91]}, "spacings_between_them_A": [2.972], "their_changes_from_the_crystal's_percent": [9.5], "each_face's_anions_and_any_foreign_ones_inside": {"top": ["1 O on 2 cations at 1.80 Å, -1.23 e", "1 O on 3 cations at 1.92 Å, -1.28 e"], "bottom": ["1 O on 2 cations at 1.80 Å, -1.23 e", "1 O on 3 cations at 1.92 Å, -1.28 e"]}, "cell_A": [[3.042, 0.0, 0.0], [1.521, 6.123, 0.0], [0.0, 0.0, 18.6]], "fractional_positions": {"O": "0.7367 0.5263 0.6237; 0.0090 0.9785 0.6050; 0.3660 0.2653 0.5132; 0.6148 0.7675 0.4868; 0.9715 0.0544 0.3950; 0.2459 0.5066 0.3763", "Ga": "0.5980 0.8003 0.5888; 0.8583 0.2807 0.5710; 0.1224 0.7523 0.4290; 0.3824 0.2327 0.4113"}}, "notes_on_the_results": {"doubts": ["This film has left the phase that it was cut from, so its values are those of what it became, and its energy for each area isn't that phase's surface energy. "]}, "run_times": ["a crystal's r²SCAN+rVV10 relaxation in VASP, with steps from PET-MAD, 2 runs (10 atoms): 616 to 629 s each on 16 vCPUs (AMD EPYC).", "a search of the faces with the learned potential PET-MAD, 2 runs (10 atoms): 121 to 167 s each on 16 vCPUs (AMD EPYC).", "a film's r²SCAN+rVV10 relaxation in VASP, with steps from PET-MAD, 5 runs (10 atoms): 336 to 2,172 s each on 8 vCPUs (AMD EPYC, Intel Xeon).", "relaxations with the learned potential PET-MAD (10 atoms): 25 s on 8 vCPUs (AMD EPYC).", "a film's single points in VASP, in r²SCAN+rVV10, r²SCAN, PBEsol and the LDA, with Bader's charges by critic2 (10 atoms): 462 s on 8 vCPUs (Intel Xeon).", "a film's one-shot HSE06 single point in VASP, after one in r²SCAN+rVV10 (10 atoms): 239 s on 16 vCPUs (AMD EPYC).", "a film's HSE06 single point in VASP, after one in r²SCAN+rVV10 (10 atoms): 1,534 s on 16 vCPUs (AMD EPYC).", "a crystal's single points in VASP, in r²SCAN+rVV10, r²SCAN, PBEsol and the LDA, with Bader's charges by critic2 (10 atoms): 252 s on 8 vCPUs (AMD EPYC).", "a crystal's one-shot HSE06 single point in VASP, after one in r²SCAN+rVV10, 2 runs (10 atoms): 401 to 464 s each on 16 vCPUs (AMD EPYC).", "a crystal's HSE06 single point in VASP, after one in r²SCAN+rVV10, 2 runs (10 atoms): 2,949 to 6,124 s each on 32 vCPUs (AMD EPYC, Intel Xeon).", "a crystal's single points in VASP, in r²SCAN+rVV10, r²SCAN, PBEsol and the LDA, with Bader's charges by critic2 (10 atoms): 281 s on 16 vCPUs (Intel Xeon)."]}